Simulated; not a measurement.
{"formula": "U4RhGa12", "space_group": "Im-3m", "property": "orbital make-up of the electronic states", "method": {"name": "r²SCAN, with Löwdin's projections of the states", "program": "our DFT code", "known_error": "In our tests on 61 crystals, our DFT code and VASP agreed within 0.05 eV on a centre and 1 point on a share nine times in ten, but another choice of orbitals often changes a share by 10 to 60% of itself, and typically moves a centre by 0.1 eV, or by 0.3 for an early metal's d and 0.7 for a metal's p."}, "notes": ["Our DFT code projects the states on free atoms' orbitals, made orthogonal by Löwdin's method, and our own script averages over energy, so counts and shares are approximate.", "A shell's centre is the mean energy of the middle 80% of its filled states, over all its element's atoms, and its marks are the means around their 10% and 90% points. Its count includes its share of the bonds, so a formally empty shell has one too.", "Energies are from the Fermi level, and states are counted down to −12 eV, or −17 for U 6d, Ga 4s and Ga 4p. A shell may have gaps between its marks, so its centre is a mean and needn't be a level. Weight in a distant band can pull a mark far out, and the centre too.", "In reality the 5f states of U are much changed by spin–orbit coupling and by correlation, which are left out, so their figures are only a rough guide.", "Densities of states are of both spins, and are converged to about 5%, except beside narrow peaks and in dips. Those at the Fermi level are averaged over about 0.1 eV, so beside a steep edge they take in its tail.", "The rest of the states lies in shells that aren't named, such as most elements' outer s, or in no orbital, as between the atoms. Most metals' empty p shells aren't projected on, so their neighbours' counts and shares take in part of that weight.", "The d shell of U is wide enough to take in part of the neighbours' states, so its weight in the filled states and at the Fermi level can be too high.", "The remaining notes are on the crystal's structure and ground state.", "A partly filled 5f shell has several states in r²SCAN, and a calculation can end in one that is up to 0.1 eV per atom above the lowest, with another gap and another ranking of the magnetic orders. In our tests, r²SCAN's volumes for metals with moments on uranium ran from 4% too small to 7% too large.", "DFT can miss strong correlation in the 5f bands of uranium, so the real states at the Fermi level may be quite different.", "r²SCAN can give a metal moments that are too large, or that the real one lacks, and can choose the wrong order."], "caution": "The crystal's structure or ground state is in some doubt; see the notes after the results.", "structure": {"cell": {"a": 8.593}, "sites": [["U", "8c", 0.25, 0.25, 0.25], ["Rh", "2a", 0, 0, 0], ["Ga", "12d", 0.25, 0, 0.5], ["Ga", "12e", 0.2905, 0, 0]], "relaxed_in": "r²SCAN", "starting_structure": "a calculated one from the Materials Project"}, "values": {"filled_shells": {"U 6d": {"electrons_per_atom": 3.0, "centre_eV": -3.05, "lower_mark_eV": -7.2, "upper_mark_eV": -0.8}, "U 5f": {"electrons_per_atom": 2.9, "centre_eV": -0.81, "lower_mark_eV": -1.9, "upper_mark_eV": -0.3}, "Rh 4d": {"electrons_per_atom": 8.3, "centre_eV": -2.77, "lower_mark_eV": -4.6, "upper_mark_eV": -1.1}, "Ga 4s": {"electrons_per_atom": 1.0, "centre_eV": -6.26, "lower_mark_eV": -9.3, "upper_mark_eV": -3.0}, "Ga 4p": {"electrons_per_atom": 1.8, "centre_eV": -3.12, "lower_mark_eV": -7.8, "upper_mark_eV": -0.8}}, "states_at_the_fermi_level_per_eV_per_atom": 0.28, "mean_states_per_eV_per_atom_in_ranges_from_the_fermi_level": {"−1.5 to 0 eV": 0.8, "−0.3 to 0 eV": 0.42, "0 to 0.3 eV": 0.32, "0 to 1.5 eV": 0.95}, "shares_at_the_fermi_level_percent": {"U 5f": 46, "Ga 4p": 24, "U 6d": 20, "Rh 4d": 4, "Ga 4s": 4, "the rest": 2}, "states_at_the_fermi_level_per_eV_per_atom_of_its_element": {"U 6d": 0.24, "U 5f": 0.55, "Rh 4d": 0.19, "Ga 4s": 0.014, "Ga 4p": 0.094}}, "ground_state": {"method": "r²SCAN", "program": "our DFT code", "energy_above_hull_meV_per_atom": 0, "magnetic_order": "antiferromagnetic"}, "notes_on_the_results": {"notes": ["Within 1.5 eV of the Fermi level the density of states, per eV and atom and averaged over about 0.1 eV, is highest (1.75) at +1.25 eV. It stays above half of that from +0.88 to +1.43 eV. Within 1.5 eV of the Fermi level it is lowest (0.28) at the Fermi level.", "The remaining notes are on the crystal's structure and ground state.", "The ground state's moments on uranium are the spins alone, without the orbital moments that spin–orbit coupling brings. The real moments on uranium, and their order, may be quite different, and in many such metals they vanish."]}, "run_times": {"this_property": ["Our DFT code, r²SCAN single point with density of states (34 atoms, 4×4×4 k-mesh, 8×8×8 k-mesh for the density of states, spin-polarised): 3.0 min on 16 vCPUs (AMD EPYC)."]}}